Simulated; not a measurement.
{"formula": "RbBeAs", "space_group": "C2/m", "property": "electric field gradients and quadrupole couplings", "method": {"name": "r²SCAN+rVV10", "program": "dft", "known_error": "In our tests on 74 crystals, 83 quadrupole couplings of various elements lay typically 10% from the measured ones, and within 25% four times in five, though small ones can be far off."}, "notes": ["The gradients are for atoms at rest. Vzz is the tensor's principal value of largest size. A coupling is the size of eQVzz/h, for the isotope's tabulated quadrupole moment Q (Stone, IAEA, INDC(NDS)-0833, 2021).", "The remaining notes are on the crystal's structure and ground state.", "The gap in r²SCAN+rVV10 is typically 20 to 30% too narrow, by our tests."], "structure": {"cell": {"a": 13.429, "b": 3.836, "c": 6.282, "beta": 105.46}, "sites": [["Rb", "4i", 0.0902, 0, 0.3089], ["Be", "4i", 0.2163, 0, 0.9182], ["As", "4i", 0.3603, 0, 0.1987]], "relaxed_in": "r²SCAN+rVV10", "starting_structure": "a calculated one from the Open Quantum Materials Database"}, "values": {"sites": {"Rb": {"Vzz_1e21_V_per_m2": 2.67, "asymmetry": 0.28, "isotope": "87Rb", "quadrupole_coupling_size_MHz": 8.6, "highest_NQR_line_MHz": 4.36}, "Be": {"Vzz_1e21_V_per_m2": 0.85, "asymmetry": 0.21, "isotope": "9Be", "quadrupole_coupling_size_MHz": 1.08, "highest_NQR_line_MHz": 0.545}, "As": {"Vzz_1e21_V_per_m2": 3.92, "asymmetry": 0.49, "Vzz_axis": "at 88° to its shortest bond (to Be)", "isotope": "75As", "quadrupole_coupling_size_MHz": 29.5, "highest_NQR_line_MHz": 15.3}}}, "ground_state": {"method": "r²SCAN+rVV10", "program": "dft", "energy_above_hull_meV_per_atom": 0, "magnetic_order": "none"}, "notes_on_the_results": {"notes": ["By Löwdin's projections, As's p orbital along the axis of Vzz holds 1.44 electrons, and the two across it 1.30 each on average. These counts move charge from anions to cations, so they compare only between sites with like neighbours, and to about 0.03 electron. In our tests an imbalance of under 0.2 electron followed the gradient poorly."]}, "run_times": {"this_property": ["r²SCAN+rVV10 single point with electric field gradients (6 atoms, 240 k-points): 16 s on 4 vCPUs (Intel Xeon).", "r²SCAN+rVV10 single point (6 atoms, 240 k-points): 14 s on 4 vCPUs (AMD EPYC).", "Together these used 2.0 vCPU-minutes."]}}